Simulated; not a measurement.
{"title": "Diffusion of Sn through hexagonal NbN, by Nb vacancies", "series": ["Guests in hexagonal NbN, on the Nb site", "Sn in conducting nitrides, on a metal's site"], "method": "Plane-wave PAW DFT in our DFT code, in a neutral periodic cell of the ideal crystal, of fixed size, at 0 K, with no zero-point energy or spin–orbit coupling. The learned potential PET-OMat-S 1.0 proposed starting structures, and gives none of the values. r²SCAN relaxed them with quicker settings: a 2×2×2 k-mesh, a smearing of 0.2 eV, coarser grids, larger cores for a host's late metals, and plane waves that fade out around 390 eV. r²SCAN's energies are single points at those structures, on a 6×6×6 mesh (interpolated from a coarser one) with that cutoff at 510 eV and a search for lower electronic and magnetic states, and are extrapolated from a smearing of 0.1 eV to none. PBEsol, RPBE and optB86b-vdW gave single points on the coarse mesh, with spin only where r²SCAN has moments and with those structures stretched to each one's own lattice, and take r²SCAN's correction for the mesh.", "search": "The potential found 10 forms and tried 39 paths between them. r²SCAN then made 8 relaxations, screened the saddles that could matter by single points, and made 7 climbing-image elastic bands, from bent starts. No saddle's vibrations were calculated. The search allows one vacancy, within 5.2 Å of the guest, and at most one host atom on a wrong site, so it leaves out clusters of vacancies. This is diffusion through the perfect lattice, while in a real film grain boundaries are often much faster.", "definitions": "The migration barrier is the highest saddle of the lowest path found on which the guest can travel without end, over the defect's lowest form. The pair has to travel as a whole, so the vacancy must also get round the guest, or leave it and come back. A binding energy is positive where the two attract. The activation energies are the highest saddle over the lone guest on its site, with and without the cost of making the vacancy, and hold at low temperature while few guests are paired. But where a vacancy costs less than the binding energy, most guests on these sites are paired in equilibrium, so the one with equilibrium vacancies counts from the pair, and equals the migration barrier. Clusters aren't allowed for. A guest that prefers another sort of site has to pay that difference too. A removed host atom goes to a reservoir at either of two limits. Each is where the host meets that pure element (body-centred cubic Nb; N₂ gas) or, if that comes first, where the other element's vacancies cost nothing. Each method has its own limits, which are named as in r²SCAN. These are outer bounds, which ignore antisites, the host's other compounds and any that the guest would form. A relaxation volume is by how much the defect would swell the crystal at a fixed shape (which the bulk modulus also assumes), and directions are on the conventional cell's three axes.", "known_errors": "Against measurements, the main method's activation energies with equilibrium vacancies, taken at a pure element's chemical potential or midway between the two and not at these records' narrower limits, were 51% off on average (2.25 eV, and at worst 101% too high, for Mo in MoSi₂) for 10 cases in TiC, ZrC, NbC, NiAl, MoSi₂, TiSi₂, CoSi₂ and TiN, and 9 were too high. That misses our mark for the values. The other functionals erred alike. The cell's size and the search's limits explain a part. The rest, which wasn't tested, is probably that real samples are off stoichiometry, and diffuse by clusters of defects or along boundaries. So diffusion in a real film may be many decades faster. The barrier wasn't checked apart from the other terms. In tests, a final mesh 1.6 times as dense moved 9 barriers by 0.01 eV on average (0.4% of their size, and 0.03 eV at most), and 21 vacancies' formation energies by 0.03 eV on average (1.4% of their size, and 0.13 eV at most). Cells of twice the size moved 14 barriers by 0.09 eV on average (3.0% of their size, and 0.39 eV at most), and 12 vacancies' formation energies by 0.07 eV on average (2.3% of their size, and 0.29 eV at most). VASP in our DFT code's place moved 7 barriers by 0.01 eV on average (0.3% of their size, and 0.02 eV at most), and 4 vacancies' formation energies by 0.01 eV on average (0.3% of their size, and 0.02 eV at most). The search can miss a lower path or form. Of 53 routes that a test searched again, twice as hard and with other potentials, 4 ended with a saddle or a resting form over 0.1 eV lower, and 2 with one that much higher, by up to 23% of the barrier. Binding energies are less sure in proportion. The denser mesh moved 7 of them by 0.03 eV on average (9% of their size, and 0.06 eV at most), and the larger cells moved 10 by 0.04 eV (10%, and 0.14 eV at most).", "host": {"name": "hexagonal NbN", "structure": "WC type", "space_group": "P-6m2 (187)", "r²SCAN lattice constants, Å": [2.953, 2.953, 2.876], "r²SCAN bulk modulus, GPa": 332, "supercell": "128 sites, at least 11.5 Å from their images", "formation energy, eV per atom": {"r²SCAN": -1.33, "PBEsol": -1.33, "RPBE": -0.95, "optB86b-vdW": -1.34}, "r²SCAN mean Bader charges, e": {"Nb": 1.59, "N": -1.59}, "r²SCAN chemical potentials, in eV from the pure elements'": {"Nb-rich": {"Nb": 0.0, "N": -2.66}, "N-rich": {"Nb": -2.66, "N": 0.0}}}, "values": {"migration barrier, eV": {"r²SCAN": 3.22, "PBEsol": 3.24, "RPBE": 3.08, "optB86b-vdW": 3.19}, "vacancy's formation energy, eV": {"against pure Nb": {"r²SCAN": 3.69, "PBEsol": 3.69, "RPBE": 3.07, "optB86b-vdW": 3.71}, "Nb-rich": {"r²SCAN": 3.69, "PBEsol": 3.69, "RPBE": 3.07, "optB86b-vdW": 3.71}, "N-rich": {"r²SCAN": 1.03, "PBEsol": 1.03, "RPBE": 1.17, "optB86b-vdW": 1.04}}, "activation energy with equilibrium vacancies, eV": {"Nb-rich": {"r²SCAN": 6.56, "PBEsol": 6.58, "RPBE": 5.77, "optB86b-vdW": 6.55}, "N-rich": {"r²SCAN": 3.9, "PBEsol": 3.92, "RPBE": 3.86, "optB86b-vdW": 3.88}}, "binding energy of the lowest pair, eV": {"r²SCAN": 0.35, "PBEsol": 0.35, "RPBE": 0.38, "optB86b-vdW": 0.36}, "activation energy at a fixed concentration of vacancies, eV": {"r²SCAN": 2.87, "PBEsol": 2.9, "RPBE": 2.7, "optB86b-vdW": 2.84}, "r²SCAN binding energy of a pair 5.11 Å apart, partly with the quicker settings, eV": -0.05, "the path's highest hop that moves the guest": {"in which": "the guest moves 3.02 Å", "its top over the lowest pair, eV": {"r²SCAN": 1.17, "PBEsol": 1.31, "RPBE": 1.2, "optB86b-vdW": 1.24}}, "directions": "That barrier is for travel within the (0 0 1) plane or any equivalent. A vacancy that goes further than 5.2 Å from the guest wasn't tried, and might open more directions at that barrier.", "migration barrier in all three dimensions (an upper bound), eV": {"r²SCAN": 3.41, "PBEsol": 3.42, "RPBE": 3.22, "optB86b-vdW": 3.36}, "agreement": "r²SCAN, PBEsol, RPBE and optB86b-vdW put the migration barrier from 3.08 to 3.24 eV, a spread of 5% of r²SCAN's value."}, "rates": {"about": "Each is log₁₀ of a rate in s⁻¹, as ν exp(−E/kT) with that functional's energy. ν is 4.4 THz, the frequency in a sine-shaped well of the limiting hop's r²SCAN height, length and mass. That leaves out the entropy and the number of equivalent hops, which can add two or more decades, and an error of 0.1 eV is 0.75 decades at 400 °C.", "one pair's passages over the highest saddle": {"100 °C": {"r²SCAN": -30.9, "PBEsol": -31.2, "RPBE": -28.9, "optB86b-vdW": -30.5}, "400 °C": {"r²SCAN": -11.5, "PBEsol": -11.7, "RPBE": -10.4, "optB86b-vdW": -11.3}, "800 °C": {"r²SCAN": -2.5, "PBEsol": -2.6, "RPBE": -1.8, "optB86b-vdW": -2.4}}}, "the lowest form, in r²SCAN": {"form": "The guest is on a site of Nb, 0.4 Å from its centre. Empty site: Nb (2.5 Å from the guest).", "guest's nearest atoms' distances, Å": {"N": [2.21, 2.21, 2.21, 2.63, 2.63, 2.63]}, "guest's Bader charge, e": 1.24, "guest's Bader volume, Å³": 14.5, "guest's moment, μB": 0.0, "relaxation volume, Å³": 0.5, "atoms around the guest (x y z from it, Å)": "N -1.66 -0.96 1.10; N 1.66 -0.96 1.10; N 0.00 1.91 1.10; N 1.54 -0.89 -1.94; N 0.00 1.78 -1.94; N -1.54 -0.89 -1.94; Nb 1.46 2.56 -0.40; Nb 2.95 -0.01 -0.40; Nb 1.48 -2.55 -0.40; Nb -1.48 -2.55 -0.40; Nb -1.47 2.56 -0.40; Nb -2.95 -0.01 -0.40; Nb 0.00 0.00 -3.28"}, "the highest saddle, in r²SCAN": {"on a hop in which": "an atom of Nb moves 2.88 Å", "that atom's nearest atoms' distances, Å": {"N": [1.99, 1.99, 2.4, 2.4, 2.53, 2.53], "Nb": [2.5]}, "guest's nearest atoms' distances, Å": {"N": [2.27, 2.27, 2.39, 2.39, 2.39, 2.39], "Nb": [2.85, 2.91, 2.91]}, "guest's Bader charge, e": 1.35, "guest's Bader volume, Å³": 13.6, "guest's moment, μB": 0.08, "relaxation volume, Å³": 2.4, "atoms around the guest (x y z from it, Å)": "N -0.09 1.61 1.59; N -0.09 1.61 -1.59; N 1.53 -1.01 1.54; N 1.53 -1.01 -1.54; N -1.55 -0.98 1.55; N -1.55 -0.98 -1.55; Nb -1.48 2.44 0.00; Nb -0.03 -0.11 2.91; Nb -0.03 -0.11 -2.91; Nb 2.95 -0.14 0.00; Nb -2.98 -0.08 0.00; Nb -1.47 -2.60 0.00; Nb 1.46 -2.67 0.00"}, "path": {"about": "Energies here are r²SCAN's with the quicker settings, over form A, which is the lowest with the final ones. These hops can be repeated without end, and each round advances the guest by 2.56 Å along [2 1 0] on average.", "forms": {"A": {"energy, eV": 0.0, "form": "The guest is on a site of Nb, 0.4 Å from its centre. Empty site: Nb (2.5 Å from the guest)."}, "B": {"energy, eV": 0.19, "form": "The guest is on a site of Nb, 0.08 Å from its centre. Empty site: Nb (3.0 Å from the guest)."}, "C": {"energy, eV": 0.52, "form": "The guest is on a site of Nb, 0.02 Å from its centre. Empty site: Nb (5.1 Å from the guest)."}, "D": {"energy, eV": 0.4, "form": "The guest is on a site of Nb, 0.01 Å from its centre. Empty site: Nb (5.1 Å from the guest)."}}, "hops": [{"from": "B", "to": "C", "in which": "an atom of Nb moves 2.88 Å", "top, eV": 3.17}, {"from": "C", "to": "B", "in which": "an atom of Nb moves 2.88 Å", "top, eV": 3.17}, {"from": "B", "to": "D", "in which": "an atom of Nb moves 2.88 Å", "top, eV": 3.23}, {"from": "D", "to": "B", "in which": "an atom of Nb moves 2.88 Å", "top, eV": 3.23}, {"from": "B", "to": "B", "in which": "the guest moves 3.02 Å", "top, eV": 1.24}]}, "run_times": ["r²SCAN relaxation of the perfect supercell, in our DFT code (128 atoms): 78 s on 16 vCPUs (AMD EPYC).", "r²SCAN single points at the full cutoff, on the fine mesh with a search for lower electronic states, and on the coarse mesh, in our DFT code, 2 runs (127 to 128 atoms): 542 to 914 s each on 16 vCPUs (AMD EPYC).", "single points in PBEsol, RPBE, optB86b-vdW, in our DFT code, 2 runs (127 to 128 atoms): 111 to 141 s each on 8 vCPUs (AMD EPYC).", "relaxations of a reference crystal or molecule in each functional, in our DFT code, 8 runs (1 to 4 atoms): 7 to 29 s each on 8 vCPUs (AMD EPYC).", "a search for forms and paths with the learned potential PET-OMat-S 1.0, which only proposes structures (127 atoms): 349 s on 8 vCPUs (Intel Xeon).", "a stretch of the search for the lowest path, which is many r²SCAN relaxations and elastic bands, in our DFT code (127 atoms): 156 s on one H100.", "r²SCAN single points at the full cutoff, on the fine mesh with a search for lower electronic states, and on the coarse mesh, in our DFT code, 6 runs (127 to 128 atoms): 33 to 81 s each on one H100.", "single points in PBEsol, RPBE, optB86b-vdW, in our DFT code, 2 runs (127 to 128 atoms): 12 to 138 s each on one H100.", "a search for single sites' forms with the learned potential PET-OMat-S 1.0, which only proposes structures, 2 runs (127 to 128 atoms): 74 to 329 s each on 4 vCPUs (AMD EPYC, Intel Xeon).", "r²SCAN relaxations of one site, in our DFT code, 2 runs (127 to 128 atoms): 102 to 106 s each on 8 vCPUs (AMD EPYC, Intel Xeon)."]}